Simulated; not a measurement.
{"formula": "C11H13N3O8", "space_group": "P-1", "property": "band gap", "method": {"name": "HSE06, without phonons or spin–orbit coupling, but for the values that name the coupling", "program": "dft", "known_error": "In our tests on crystals of molecules or rare-gas atoms, HSE06's gap was 2 to 4.6 eV narrower than our G₀W₀'s and 3.8 narrower than one measured band gap, though 0.3 above one edge of absorption."}, "notes": ["Coordinates of k are in the reciprocal axes of the conventional cell."], "values": {"band_gap_eV": 4.15, "gap_type": "indirect", "valence_top_at": "Γ", "conduction_bottom_at": "zone-boundary point k = (0.5, 0, 0)", "least_direct_gap_eV": 4.27, "least_direct_gap_at": "Γ", "band_gap_with_spin_orbit_eV": 4.15}, "structure": {"cell": {"a": 5.298, "b": 11.727, "c": 11.517, "alpha": 118.21, "beta": 90.69, "gamma": 95.11}, "sites": [["C", "2i", -0.0023, 0.3476, 0.2473], ["C", "2i", 0.0049, 0.2022, 0.1986], ["C", "2i", 0.0822, 0.6273, 0.8665], ["C", "2i", 0.2246, 0.8838, 0.8834], ["C", "2i", 0.2664, 0.4131, 0.3023], ["C", "2i", 0.2862, 0.5583, 0.3754], ["C", "2i", 0.3282, 0.2786, 0.7559], ["C", "2i", 0.319, 0.8682, 0.2374], ["C", "2i", 0.3994, 0.9331, 0.6049], ["C", "2i", 0.4533, 0.0773, 0.6872], ["C", "2i", 0.4426, 0.6658, 0.1691], ["H", "2i", 0.039, 0.6878, 0.0479], ["H", "2i", 0.0352, 0.1863, 0.2836], ["H", "2i", 0.0361, 0.952, 0.5657], ["H", "2i", 0.1226, 0.7916, 0.4865], ["H", "2i", 0.1679, 0.1691, 0.1385], ["H", "2i", 0.2093, 0.5226, 0.6339], ["H", "2i", 0.1881, 0.3395, 0.7537], ["H", "2i", 0.1784, 0.928, 0.2329], ["H", "2i", 0.3355, 0.3798, 0.3696], ["H", "2i", 0.3881, 0.0569, 0.9565], ["H", "2i", 0.3999, 0.3851, 0.224], ["H", "2i", 0.4013, 0.5612, 0.1105], ["H", "2i", 0.4811, 0.2909, 0.5076], ["O", "2i", 0.0614, 0.3191, 0.0315], ["O", "2i", 0.114, 0.6218, 0.3765], ["O", "2i", 0.1782, 0.6103, 0.6542], ["O", "2i", 0.2384, 1.0016, 0.8947], ["O", "2i", 0.2544, 0.5643, 0.8627], ["O", "2i", 0.3801, 0.8505, 0.9382], ["O", "2i", 0.4292, 0.138, 0.4091], ["O", "2i", 0.488, 0.3889, 0.5635], ["N", "2i", 0.1665, 0.8892, 0.5489], ["N", "2i", 0.276, 0.1504, 0.6848], ["N", "2i", 0.2684, 0.7395, 0.1659]], "relaxed_in": "r²SCAN+rVV10", "starting_structure": "a measured one from the Crystallography Open Database"}, "ground_state": {"method": "r²SCAN+rVV10", "program": "dft", "energy_above_hull_meV_per_atom": 190, "band_gap_eV": 2.9, "magnetic_order": "none"}, "notes_on_the_results": {"notes": ["Spin–orbit coupling doesn't change the gap in r²SCAN on this structure, and so is taken not to change HSE06's.", "The remaining notes are on the crystal's structure and ground state.", "Its volume ends 7% smaller than in the measured structure from which it began. The calculation leaves out thermal and zero-point expansion."]}, "run_times": {"this_property": ["HSE06 single point with band energies (70 atoms, 20 k-points, bands at 6 k-points): 71 s on 32 vCPUs (Intel Xeon).", "r²SCAN single point, 2 runs (70 atoms): 7 s (16 k-points) and 27 s (72 k-points) on 16 vCPUs (AMD EPYC).", "r²SCAN single point with band energies, 2 runs (70 atoms, 16 k-points): 12 s (bands at 29 k-points) and 16 s (bands at 81 k-points) on 16 vCPUs (AMD EPYC).", "r²SCAN+SOC single point with band energies (70 atoms, 16 k-points, with a search for the band edges over many further k-points): 24 s on 16 vCPUs (AMD EPYC).", "Together these used 61 vCPU-minutes.", "Of these, the runs added for a study of the band edges with spin–orbit coupling (methods run: r²SCAN, r²SCAN+SOC) used 23 vCPU-minutes.", "A calculation may also rest on runs that weren't added for it."]}}